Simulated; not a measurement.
{"formula": "CrTiBr6", "space_group": "C2/c", "property": "altermagnetism and spin splitting", "method": {"name": "r²SCAN+U+rVV10 (U = 1 eV on Cr and 1.4 eV on Ti)", "program": "dft", "known_error": "Its classing of a given order agreed with a second analysis for all 137 antiferromagnets in our tests, so it is as sure as the calculated order and structure."}, "notes": ["These values belong to the calculated collinear order, which may well not be the real one, and another order would have others.", "The remaining notes are on the crystal's structure and ground state.", "The crystal's structure is within 0.1 Å of space group P-31c.", "In our tests on five chlorides and bromides, the gap in r²SCAN with a U was up to 1.5 eV too narrow.", "r²SCAN+U+rVV10 can choose the wrong magnetic order, or give one to a crystal that really has none.", "With a U, an order of the d orbitals can distort a crystal far more than it really does."], "values": {"is_altermagnet": false, "largest_spin_moment_within_a_sphere_μB": 2.91}, "structure": {"cell": {"a": 6.452, "b": 11.166, "c": 12.356, "beta": 90.22}, "sites": [["Cr", "4e", 0, 0.0022, 0.25], ["Ti", "4e", 0, 0.6673, 0.25], ["Br", "8f", 0.1498, 0.1614, 0.8675], ["Br", "8f", 0.17, 0.1556, 0.3692], ["Br", "8f", 0.1814, 0.4911, 0.8678]], "relaxed_in": "r²SCAN+U+rVV10 (U = 1 eV on Cr and 1.4 eV on Ti)", "starting_structure": "a calculated one, made by putting other elements into a structure from the Materials Project or the Crystallography Open Database and relaxing it with the learned potential PET-OMat"}, "ground_state": {"method": "r²SCAN+U+rVV10", "program": "dft", "energy_above_hull_meV_per_atom": 6, "magnetic_order": "antiferromagnetic", "kind_of_order_is_decided_in_this_method": false}, "notes_on_the_results": {"notes": ["In the calculated order, spins are parallel out to 3.72 Å, and opposed in all of the Cr–Ti pairs at 3.74 Å. The real crystal's pattern can be another.", "It isn't an altermagnet, since a translation takes one spin's atoms to the other's, which makes the two spins' bands the same at every k-point. None of the orders that were searched is one.", "The remaining notes are on the crystal's structure and ground state.", "The crystal's relaxation began in space group P-31c with 16 atoms in the primitive cell, and didn't keep that symmetry."]}}